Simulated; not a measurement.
{"formula": "ZrIrPt2", "space_group": "P4/mmm", "property": "relaxed structure and formation energy", "method": {"name": "r²SCAN", "program": "our DFT code", "known_error": "On alloys and other crystals with few anions or none in our tests, it missed measured formation enthalpies by 0.05 eV per atom and volumes by 1.5% on average. Its competing phases and elements may have used any of our builds. Put on one zero, their energies agreed within 0.13 meV per atom in nine of ten, but about one magnetic run in fifty ended in another state."}, "notes": ["A learned potential took the relaxation's first steps, and DFT finished it. No distortion of lower symmetry was looked for, except any that an order of spins or orbitals brings, so the crystal may be unstable against one.", "The values with spin–orbit coupling rest on a further run, with no atom moved. All the others leave it out. In our tests on six compounds, our DFT code and VASP differed by 0.01 eV per atom on average in the coupling's effect on the formation energy.", "The hull is built from a list of measured and predicted phases of these elements, in the same method. Most of those were relaxed by a learned potential and then loosely by DFT, which in a few left the potential's cell as it was.", "In our tests the cohesive energies of 22 transition metals missed by 0.4 eV per atom on average, and a compound carries its elements' errors in proportion.", "The states at the Fermi level are averaged over about 0.1 eV.", "The formation energy is relative to ω-Zr (lower in r²SCAN than its usual form), fcc Ir and fcc Pt.", "Our list of phases has no other structure of this formula, so none was compared."], "values": {"formation_energy_eV_per_atom": -0.985, "energy_above_hull_meV_per_atom": 29, "cohesive_energy_eV_per_atom": 7.03, "band_gap_eV": 0.0, "states_at_fermi_level_per_eV_per_atom": 0.67, "unenhanced_sommerfeld_coefficient_mJ_per_K2_per_mol_of_atoms": 1.58, "density_g_per_cm3": 17.54, "volume_Å3_per_atom": 15.94, "magnetic_order": "none", "formation_energy_with_spin_orbit_eV_per_atom": -0.961, "band_gap_with_spin_orbit_eV": 0.0, "states_at_fermi_level_with_spin_orbit_per_eV_per_atom": 0.68, "dimensions_of_bonding": 3, "is_polar": false, "nearest_neighbours_Å": {"Pt–Pt": 2.8, "Zr–Ir": 2.8}, "neighbours": {"Zr": "4 Ir at 2.80 Å and 8 Pt at 2.84 Å [cuboctahedron]", "Ir": "4 Zr at 2.80 Å and 8 Pt at 2.84 Å [cuboctahedron]", "Pt": "4 Pt at 2.80 Å, 4 Zr at 2.84 Å and 4 Ir at 2.84 Å [cuboctahedron]"}, "shortest_distances_of_other_pairs_Å": {"Zr–Zr": 3.97, "Ir–Ir": 3.97}, "lowest_mixture_of_other_formulas": [{"formula": "ZrPt3", "space_group": "P6_3/mmc", "share_of_atoms": 0.667, "formation_energy_eV_per_atom": -1.119, "structure_is_from": "the Materials Project"}, {"formula": "ZrIr3", "space_group": "Pm-3m", "share_of_atoms": 0.333, "formation_energy_eV_per_atom": -0.802, "structure_is_from": "the Materials Project"}], "energy_above_that_mixture_meV_per_atom": 29}, "structure": {"cell": {"a": 3.966, "c": 4.054}, "sites": [["Zr", "1a", 0, 0, 0], ["Ir", "1c", 0.5, 0.5, 0], ["Pt", "2e", 0, 0.5, 0.5]], "relaxed_in": "r²SCAN", "before_relaxation": {"source": "a calculated one from the Alexandria database", "space_group": "P4/mmm", "cell": {"a": 3.989, "c": 4.081}, "sites": [["Zr", "1a", 0, 0, 0], ["Ir", "1c", 0.5, 0.5, 0], ["Pt", "2e", 0, 0.5, 0.5]]}}, "notes_on_the_results": {"notes": ["No lower state came from starting with parallel or opposed spins."]}, "run_times": {"relaxation_and_ground_state": ["The learned potential PET-MAD, first guess at the structure, which DFT may not use (4 atoms): 13 s on 4 vCPUs (AMD EPYC).", "Our DFT code, r²SCAN single point, 11 runs: from 5 s (4 atoms, 588 k-points, light settings) to 14 s (8 atoms, 250 k-points, spin-polarised, light settings) on 4 vCPUs (AMD EPYC), summing to 92 s.", "Our DFT code, r²SCAN relaxation (4 atoms, 588 k-points, 5 steps): 11 s on 4 vCPUs (AMD EPYC).", "Our DFT code, r²SCAN relaxation (4 atoms, 3,168 k-points, 4 steps): 9 s on 16 vCPUs (AMD EPYC).", "Our DFT code, r²SCAN single point with band energies (4 atoms, 686 k-points, bands at 292 k-points): 12 s on 4 vCPUs (AMD EPYC).", "Our DFT code, r²SCAN single point with density of states (4 atoms, 2,000 k-points): 11 s on 4 vCPUs (AMD EPYC).", "Our DFT code, r²SCAN+SOC single point with density of states (4 atoms, 2,000 k-points): 16 s on 16 vCPUs (AMD EPYC).", "Together these used 16 vCPU-minutes."]}}